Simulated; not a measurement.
{"formula": "K3LaNp2Te6", "space_group": "C2/m", "property": "refractive index and optical absorption", "method": {"name": "r²SCAN+rVV10 by independent particles, moved to HSE06's gap, without excitons, local fields, phonons or spin–orbit coupling", "program": "dft", "known_error": "We have no test on magnets, and in our tests on 54 other crystals with direct gaps over 1.2 eV, it missed the refractive index measured below the gap by 3% on average."}, "notes": ["Spin–orbit coupling, which is left out, splits a partly filled f shell, and may change the gap and this spectrum markedly.", "The onsets share the error of HSE06's gap. We have no test on such magnets, and in our tests on four magnetic dioxides of actinides HSE06 missed the measured gap by 0.3 eV on average.", "Coordinates of k are in the reciprocal axes of the conventional cell.", "The remaining notes are on the crystal's structure and ground state.", "A partly filled 5f shell has several states in r²SCAN, and a calculation can end in one that is up to 0.1 eV per atom above the lowest, with another gap and another ranking of the magnetic orders.", "The ground state's moments on neptunium are the spins alone, without the orbital moments that spin–orbit coupling brings. The real moments on neptunium, and their order, may be quite different, or they may vanish.", "Spin–orbit coupling, which is left out, splits the 5f bands of neptunium, and may change the band gap markedly.", "With moments on an open 5f shell, the gap in r²SCAN+rVV10 was typically one to two thirds of HSE06's in our tests, both without spin–orbit coupling, which may narrow them.", "r²SCAN+rVV10 can choose the wrong magnetic order, or give one to a crystal that really has none."], "caution": "The crystal's structure or ground state is in some doubt; see the notes after the results.", "values": {"refractive_index_at_long_wavelengths": 2.47, "electronic_permittivity": 6.09, "refractive_index_at_589_nm": 2.98, "refractive_index_at_589_nm_by_polarisation": {"nearly perpendicular to the ab plane": 2.52, "at 7° from a": 3.02, "along b": 3.36}, "birefringence_at_long_wavelengths": 0.28, "birefringence_at_589_nm": 0.834, "abbe_number": null, "onset_of_direct_absorption_at_1_per_μm_eV": 1.98, "onset_above_band_gap_eV": 0.48, "onset_of_direct_absorption_at_10_per_μm_eV": 2.28, "direct_absorption_at_589_nm_per_μm": 5.2, "efficiency_of_an_ideal_solar_cell_0.5_μm_thick_by_direct_absorption_percent": 16.3}, "structure": {"cell": {"a": 7.992, "b": 13.872, "c": 8.517, "beta": 108.36}, "sites": [["K", "2a", 0, 0, 0], ["K", "4g", 0, 0.3349, 0], ["La", "2d", 0, 0.5, 0.5], ["Np", "4h", 0, 0.1669, 0.5], ["Te", "4i", 0.2336, 0, 0.7176], ["Te", "8j", 0.242, 0.3311, 0.7183]], "relaxed_in": "r²SCAN+rVV10", "starting_structure": "a calculated one from the Alexandria database"}, "ground_state": {"method": "r²SCAN+rVV10", "program": "dft", "energy_above_hull_meV_per_atom": 0, "magnetic_order": "ferromagnetic", "kind_of_order_is_decided_in_this_method": false}, "notes_on_the_results": {"notes": ["Every transition is moved up by 0.79 eV, which makes the least direct gap 1.96 eV, as in HSE06. The band gap in HSE06 is 1.50 eV, and without phonons nothing is absorbed between the two.", "The transition across r²SCAN+rVV10's least direct gap, at the zone-boundary point k = (0, 1, 0), is allowed: its Kane energy 2|p|²/m is 1.08 eV, as a mean over polarisations. That is summed over the 2 transitions within about 0.03 eV of the lowest.", "Some polarisation reaches 1 per μm at 1.96 eV, and at 2.27 eV all of them do, a spread of 0.31 eV. The first polarisation lies along b and the last at 3° from c, 90° apart.", "Up to 9 eV, the mean ε₂, smoothed by 0.1 eV, has peaks of 2.8 at 2.4 eV, 6.6 at 3.8 eV and 8.3 at 6.5 eV.", "Light of 589 nm lies above the direct gap, so the index there is the real part of a complex one, which we haven't tested and which can change fast with the wavelength. The mean index doesn't rise from 656 nm to 486, where it is 2.79 and 2.62, so it has no Abbe number.", "Sunlight (AM1.5G) offers 28.9 mA/cm² above the band gap of 1.50 eV, of which a film 500 nm thick on a mirror, with no reflection at its front, absorbs 14.9 by direct transitions. With only the radiative loss of a perfect absorber with that gap, a film's efficiency would be 16.3%. With so indirect a gap a real film also absorbs with a phonon's help, as silicon does, and could be far more efficient.", "In a magnet one shift for all transitions is crude, and those within an ion's own shell, which colour many such crystals, are missing. With Np, spin–orbit coupling could lower the edge by anything from almost nothing to about 1.2 eV, and no value from this spectrum is corrected for that. If p, d or f levels of Np and Te form a band edge, spin–orbit coupling mixes them, which can shrink the spread between polarisations. r²SCAN+rVV10 misplaces the f levels of La and Np, so the transitions from or to them are unreliable.", "The remaining notes are on the crystal's structure and ground state.", "The magnetic order is undecided, since the states that were compared may fill their orbitals differently.", "The gap depends on the magnetic order: on the k-points of the final runs in r²SCAN+rVV10, an order with opposed spins at +2.6 meV per Np has a gap about 0.3 eV wider than the given order's."]}, "run_times": {"this_property": ["HSE06 single point with band energies (12 atoms, 3×3×3 k-mesh, bands at 8 k-points, spin-polarised): 23 min on 16 vCPUs (Intel Xeon).", "HSE06 single point with band energies (12 atoms, 3×3×3 k-mesh, bands at 8 k-points, spin-polarised): 8.6 min on 32 vCPUs (Intel Xeon).", "PBEsol+U single point, 3 runs (12 atoms, 8 k-points, spin-polarised): 17 s to 3.5 min each on 4 vCPUs (Intel Xeon), summing to 5.2 min.", "PBEsol+U search for the lowest filling of the orbitals (12 atoms, 8 k-points, spin-polarised, light settings): 5.2 min on 4 vCPUs (Intel Xeon).", "r²SCAN+rVV10 single point with independent-particle optics (12 atoms, 128 k-points, 112 empty bands, k·p interpolation between the k-points, spin-polarised): 20 min on 32 vCPUs (Intel Xeon).", "r²SCAN+rVV10 single point with independent-particle optics (12 atoms, 128 k-points, 1 k-point for the optics, 57 empty bands, spin-polarised): 20 min on 16 vCPUs (Intel Xeon).", "Together these used 27 vCPU-hours."]}}